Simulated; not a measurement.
{"what": "The passage of one K atom through graphene with a Stone–Wales defect.", "series": ["Metals through graphene with a Stone–Wales defect (the metal changes)", "K through openings in graphene (the opening changes)", "K through sheets with a Stone–Wales defect (the sheet changes)"], "method": "Plane-wave PAW DFT in our DFT code, with a smooth cutoff about 390 eV, Gaussian smearing of 0.05 eV, a dipole correction and a search for lower electronic states at each minimum and top. Structures, and every value that names no other method, are from r²SCAN+rVV10 on a shifted 2×2 k-mesh, at its own lattice constant. The values of HSE06+rVV10, rev-vdW-DF2, RPBE are single points at those structures, and not their own minima or saddles. HSE06's rVV10 has our DFT code's own fitted damping. RPBE has no dispersion. Each value under energies includes the change that r²SCAN+rVV10 gave on a shifted 4×4 k-mesh. The periodic cell is neutral, with one guest, and the sheet free-standing, with no substrate, metal film or field. Energies are static, with no zero-point or thermal terms, and with collinear spin and no spin–orbit coupling.", "search": "The learned potential PET-MAD-S 1.6 proposed the structures: it dropped the atom on up to ten spots of each face (or of one, where they're alike) and put it at 16 random places in the sheet, all within 2.5 Å of the defect's middle, and relaxed 13 ways through, of which 1 had its minima relaxed in DFT. The minima and tops given here were then relaxed in r²SCAN+rVV10, with every atom free and the cell fixed, the tops by a climbing elastic band. The atom was also dropped into the widest channel in r²SCAN+rVV10 itself. The path is the lowest over all those hops, which may be joined through copies by symmetry. Hops that looked far lower than the highest weren't climbed. No path was tried on which the atom stays behind in place of one of the sheet's, so a lower route may exist. The landings and the path were chosen on the coarser k-mesh. In choosing the deepest minimum, one more within 0.15 eV of the lowest was also compared on the finer one.", "lab_check": "The barriers are unchecked, as we found no measured one for a metal's passage through a known opening. Against related measurements, mostly on supported sheets or bulk crystals, r²SCAN+rVV10 missed two of our marks. Taking a top under the free atom's energy plus 0.3 eV as passable, it gave 4 of 5 reported outcomes (3 of them inferred with DFT's help), but not the only one that was blocked, Au at bilayer silica. For K on graphene it gave a binding 46% (0.46 eV) stronger, and a height just over 7% lower, than those on graphite, against marks of 25% and 7%. It met our marks on 6 bond lengths in graphene's holes (1.2% off on average; 4 are EXAFS fits of N-doped carbon powders) and on adatoms' sites and magnetism (5 of 6 right, but not Co's site).", "known_errors": "The search can miss a lower path or minimum. A second one, with other random starts and twice the effort, moved 5 of 58 random cases' barriers by over 0.1 eV: one down by 0.4 eV (53%), and four up by 8 to 14%. Another learned potential led DFT to a barrier over 0.1 eV lower in 2 of 27 (by 4 to 5%), and to such a deeper minimum in 1 of 28 (by 7% of its binding). Cells about twice as large moved 10 barriers by 0.05 eV on average (1.5% of their mean, but 45% of the smallest), and their binding energies by up to 7%, though the cases that depend most on the k-mesh weren't among them. In 4 cases VASP, on the same structures, differed by up to 0.02 eV in the barrier (at most 8%) and up to 0.13 eV in the binding energy (29% of that one).", "definitions": "A minimum counts if the guest has pulled none of the sheet's atoms from its place and lies within 3.3 Å of the defect's axis, or else only where no other was found. A landing is the lowest such one that an atom dropped from that side relaxed into, which can lie within the sheet, or at which the proposed paths stopped at over 0.5 Å from the middle on that side, if the way from there has the same top. A barrier is the path's top over that landing, so it leaves out the energy to get away again afterwards. The binding energy is the free atom's and the empty sheet's, less that of the deepest minimum that counts, which needn't lie on the path. A height is over the sheet's middle plane, as that lies about the atom. The solid metal is bcc K.", "empty_sheet": {"cell": "C72", "unstrained_lattice_constant_A": 2.455, "faces_are_alike": true, "widest_straight_channel_radius_to_the_nuclei_A": 1.5, "buckling_A": 1.22, "cell_moment_muB": {"r²SCAN+rVV10": 0.0, "HSE06+rVV10": 0.0, "rev-vdW-DF2": 0.0, "RPBE": 0.0}, "work_function_of_the_upper_face_eV": 4.31, "about": "This is the lowest form that was found from starts near the plain cut. One whose atoms have hopped to other sites could be lower.", "largest_move_as_the_opening_relaxed_A": 0.65}, "free_atom_moment_muB": {"r²SCAN+rVV10": 1.0, "HSE06+rVV10": 1.0, "rev-vdW-DF2": 1.0, "RPBE": 1.0}, "energies": {"barrier_from_above_eV": {"r²SCAN+rVV10": 11.85, "HSE06+rVV10": 12.35, "rev-vdW-DF2": 11.8, "RPBE": 11.94}, "binding_energy_eV": {"r²SCAN+rVV10": 1.84, "HSE06+rVV10": 1.71, "rev-vdW-DF2": 1.67, "RPBE": 1.32}, "top_over_the_free_atom_eV": {"r²SCAN+rVV10": 10.01, "HSE06+rVV10": 10.64, "rev-vdW-DF2": 10.13, "RPBE": 10.63}, "deepest_minimum_over_the_solid_metal_eV": {"r²SCAN+rVV10": -0.92}, "top_over_the_solid_metal_eV": {"r²SCAN+rVV10": 10.93}, "deepest_minimum_over_an_adatom_on_the_perfect_sheet_eV": {"r²SCAN+rVV10": -0.39, "HSE06+rVV10": -0.37, "rev-vdW-DF2": -0.42, "RPBE": -0.43}, "top_over_an_adatom_on_the_perfect_sheet_eV": {"r²SCAN+rVV10": 11.47, "HSE06+rVV10": 11.98, "rev-vdW-DF2": 11.38, "RPBE": 11.51}}, "agreement": {"barrier_from_above": "The 4 functionals span 0.55 eV (5% of r²SCAN+rVV10's value), and agree on the sign.", "binding_energy": "The 4 functionals span 0.52 eV (28% of r²SCAN+rVV10's value), and agree on the sign.", "top_over_the_free_atom": "The 4 functionals span 0.63 eV (6% of r²SCAN+rVV10's value), and agree on the sign."}, "rates": {"about": "log₁₀ of the passages a second of an atom at the upper landing, by Arrhenius's law with an assumed, and not calculated, attempt frequency of 10¹³ per second. It leaves out getting away on the far side, and the atom's leaving by easier ways.", "at_100_C": {"r²SCAN+rVV10": -147.0, "HSE06+rVV10": -153.8, "rev-vdW-DF2": -146.4, "RPBE": -148.3, "spread_in_decades": 7.4}, "at_400_C": {"r²SCAN+rVV10": -75.7, "HSE06+rVV10": -79.5, "rev-vdW-DF2": -75.3, "RPBE": -76.4, "spread_in_decades": 4.1}}, "landing_from_above": {"height_A": 2.49, "nearest_neighbours_A": {"C": [2.8, 2.8, 2.97, 2.97, 3.0]}, "guest_hirshfeld_moment_muB": 0.0, "guest_bader_charge_e": 0.9, "largest_move_of_a_sheet_atom_A": 0.18, "cell_moment_muB": {"r²SCAN+rVV10": 0.0, "HSE06+rVV10": 1.0, "rev-vdW-DF2": 0.0, "RPBE": 0.0}, "about_the_moments": "On the finer k-mesh r²SCAN+rVV10 gives the cell 0.75 μB, so these moments, and the splitting of any levels, come partly from the coarser one.", "work_function_of_the_upper_face_eV": 3.01}, "top_of_the_path": {"height_A": 0.05, "nearest_neighbours_A": {"C": [2.18, 2.18, 2.41, 2.42, 2.44, 2.44, 2.59, 2.59, 2.7, 2.7]}, "guest_hirshfeld_moment_muB": 0.01, "guest_bader_charge_e": 0.74, "sheet_bonds_opened": ["C–C from 1.47 to 3.98 Å", "C–C from 1.47 to 3.98 Å"], "largest_move_of_a_sheet_atom_A": 2.73, "cell_moment_muB": {"r²SCAN+rVV10": 1.0, "HSE06+rVV10": 1.0, "rev-vdW-DF2": 1.0, "RPBE": 1.0}, "work_function_of_the_upper_face_eV": 4.31, "energy_of_bending_the_sheet_alone_eV": 9.86}, "path": {"about": "From above to below, in r²SCAN+rVV10, without the finer mesh. Energies count from the landing from above, and the images' include the smearing's entropy.", "steps": [{"minimum_eV": 0.0, "height_A": 2.49, "nearest_neighbours_A": {"C": [2.8, 2.8, 2.97, 2.97, 3.0]}}, {"hop": "climbed", "top_eV": 11.86, "images_height_A": [2.49, 2.56, 2.56, 2.77, 2.78, 2.26, 0.05, -2.13, -2.62], "images_eV": [0.0, 0.12, 2.16, 5.28, 5.33, 6.17, 11.87, 6.49, 4.75], "images_cell_moment_muB": [0.0, 0.0, 1.0, 1.0, 1.0, 1.0, 3.0, 1.0, 1.0]}, {"minimum_eV": 4.75, "height_A": -2.62, "nearest_neighbours_A": {"C": [2.74, 2.84]}}, {"hop": "not climbed, as it looked far lower than the highest"}, {"minimum_eV": 4.75, "height_A": -2.62, "nearest_neighbours_A": {"C": [2.74, 2.84]}}, {"hop": "not climbed, as it looked far lower than the highest"}, {"minimum_eV": 0.0, "height_A": -2.49, "nearest_neighbours_A": {"C": [2.8, 2.8, 2.97, 2.97, 3.0]}}], "crosses_this_far_from_the_axis_A": 0.3}, "structures": {"about": "Cartesian positions in Å, from r²SCAN+rVV10, of the guest and of 24 of the sheet's atoms about its way.", "cell": [[14.728, 0.0, 0.0], [-7.364, 12.755, 0.0], [0.0, 0.0, 14.0]], "empty": ["C -0.31 -0.54 -0.22", "C 0.31 0.54 0.22", "C -1.68 2.41 0.21", "C -0.36 1.84 0.38", "C -1.77 3.87 0.25", "C 1.77 -3.87 -0.25", "C 0.36 -1.84 -0.38", "C 1.68 -2.41 -0.21", "C 1.77 0.61 0.38", "C 2.93 -0.25 0.21", "C 0.72 2.67 0.61", "C 1.95 1.96 0.61", "C 0.66 4.04 0.56", "C 2.92 -1.69 0.00", "C 4.24 0.40 0.25", "C 3.17 2.60 0.56", "C -4.24 -0.40 -0.25", "C -3.17 -2.60 -0.55", "C -2.93 0.25 -0.21", "C -1.77 -0.61 -0.38", "C -2.92 1.69 0.00", "C -0.66 -4.04 -0.55", "C -1.95 -1.96 -0.61", "C -0.72 -2.67 -0.61"], "landing_from_above": ["K -1.31 -2.27 1.92", "C -0.32 -0.55 -0.32", "C 0.32 0.55 0.16", "C -1.68 2.41 0.18", "C -0.35 1.82 0.35", "C -1.77 3.86 0.25", "C 1.77 -3.87 -0.30", "C 0.35 -1.83 -0.50", "C 1.68 -2.41 -0.28", "C 1.76 0.61 0.35", "C 2.93 -0.25 0.18", "C 0.72 2.67 0.65", "C 1.95 1.96 0.65", "C 0.66 4.04 0.62", "C 2.92 -1.68 -0.05", "C 4.23 0.40 0.25", "C 3.17 2.59 0.62", "C -4.23 -0.40 -0.30", "C -3.17 -2.60 -0.63", "C -2.93 0.25 -0.28", "C -1.76 -0.61 -0.50", "C -2.92 1.68 -0.05", "C -0.67 -4.05 -0.63", "C -1.96 -1.97 -0.79", "C -0.73 -2.68 -0.79"], "top_of_the_path": ["K -0.23 0.13 -0.45", "C 0.77 -1.19 -2.20", "C 1.42 -0.08 -2.20", "C -1.86 2.55 0.52", "C -0.57 2.07 0.50", "C -1.88 3.96 0.36", "C 1.82 -3.91 -0.23", "C 0.55 -2.07 -1.13", "C 1.82 -2.56 -0.64", "C 2.07 0.56 -1.13", "C 3.13 -0.30 -0.64", "C 0.61 2.55 -0.04", "C 1.86 1.85 -0.47", "C 0.60 3.97 0.07", "C 3.04 -1.75 -0.57", "C 4.30 0.38 -0.23", "C 3.06 2.52 -0.15", "C -4.37 -0.35 0.36", "C -3.13 -2.51 0.07", "C -3.14 0.34 0.53", "C -2.08 -0.54 0.50", "C -3.08 1.78 0.58", "C -0.65 -3.91 -0.15", "C -1.90 -1.81 -0.03", "C -0.67 -2.53 -0.46"]}, "run_times": ["relaxation with r²SCAN+rVV10 in our DFT code (2 atoms): 4 s on 8 vCPUs (AMD EPYC).", "starting structures, relaxed by the learned potential PET-MAD-S 1.6 (72 atoms): 119 s on 4 vCPUs (AMD EPYC).", "r²SCAN+rVV10 relaxations in our DFT code, with searches for lower electronic states, 15 runs (72 to 73 atoms): 77 to 354 s each on 16 vCPUs (AMD EPYC, Intel Xeon).", "a search for resting places and paths, by the learned potential PET-MAD-S 1.6 (73 atoms): 2,080 s on 8 vCPUs (AMD EPYC).", "r²SCAN+rVV10 climbing elastic band in our DFT code, with a search for lower electronic states at its top (73 atoms): 1,979 s on 16 vCPUs (AMD EPYC).", "single points in our DFT code, with searches for lower electronic states, by r²SCAN+rVV10, rev-vdW-DF2, RPBE, 5 runs (1 to 73 atoms): 30 to 624 s each on 16 vCPUs (AMD EPYC, Intel Xeon 6975P-C).", "HSE06+rVV10 single point in our DFT code, started from r²SCAN+rVV10's, with searches for lower electronic states, 2 runs (73 atoms): 950 to 2,551 s each on 16 vCPUs (Intel Xeon).", "single points in our DFT code, with searches for lower electronic states, by r²SCAN+rVV10 (72 atoms): 258 s on 16 vCPUs (Intel Xeon).", "HSE06+rVV10 single point in our DFT code, started from r²SCAN+rVV10's, with searches for lower electronic states, 2 runs (1 to 72 atoms): 16 to 31 s each on one H200.", "r²SCAN+rVV10 relaxation of the solid metal in our DFT code (1 atoms): 9 s on 8 vCPUs (AMD EPYC)."]}